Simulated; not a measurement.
{"formula": "Sc2Cr3Si4", "space_group": "P4_12_12", "property": "surface energy and work function", "of": {"face": "(1 0 0)", "termination": "Si, with half a plane of Sc2Cr2 at 0.21 Å and Si at 1.00 Å beneath it as cut"}, "method": {"name": "r²SCAN on a slab", "program": "dft"}, "notes": ["The cut isn't flat, but goes round some atoms.", "The cut breaks 15.0 Cr–Si (2.42 to 2.60 Å), 15.0 Sc–Si (2.67 to 2.85 Å), 10.0 Sc–Cr (3.02 to 3.16 Å), 5.0 Sc–Sc (3.24 to 3.41 Å), 2.5 Cr–Cr (2.86 Å) and 2.5 Si–Si (2.45 Å) bonds per nm², for the two new faces together.", "The slab is bare and stoichiometric. A learned potential (PET-OMat) chose its cut and starting positions, from which r²SCAN relaxed it.", "The remaining notes are on the crystal's structure and ground state.", "r²SCAN can give a metal moments that are too large, or that the real one lacks, and can choose the wrong order."], "caution": "Some of these results are doubtful; see the notes after them.", "structure": {"cell": {"a": 6.527, "c": 12.246}, "sites": [["Sc", "8b", 0.0046, 0.3368, 0.2195], ["Cr", "4a", 0.1651, 0.1651, 0], ["Cr", "8b", 0.0006, 0.1746, 0.6189], ["Si", "8b", 0.0294, 0.2841, 0.8106], ["Si", "8b", 0.123, 0.7981, 0.9304]], "relaxed_in": "r²SCAN", "starting_structure": "a calculated one from the Open Quantum Materials Database", "slab": {"atoms": 72, "thickness_A": 13.1, "surface_cell": {"a": 6.53, "b": 12.25, "gamma": 90.0}}}, "values": {"surface_energy_J_per_m2": null, "work_function_eV": null}, "ground_state": {"method": "r²SCAN", "program": "dft", "energy_above_hull_meV_per_atom": 0, "magnetic_order": "antiferromagnetic"}, "notes_on_the_results": {"notes": ["Those differ slightly, which adds to the error of any difference between the runs, and can by itself fail a check.", "The slab, or the cell that it's set against, may not have kept the crystal's state of spins and orbitals. So its figures are unreliable, and none is given as a value."], "on_the_method": {"known_error": "None applies, since it gives no value."}}, "run_times": {"this_property": ["The learned potential PET-OMat, first guess at the structure, which DFT may not use (36 atoms): 8 s on 4 vCPUs (AMD EPYC).", "The learned potential PET-OMat, screening and relaxations of candidate slabs, 4 runs: from 61 s (at most 96 atoms, 1 face) to 5.3 min (at most 157 atoms, 9 faces) on 16 vCPUs (AMD EPYC), summing to 11 min.", "r²SCAN relaxation in a fixed cell, 4 runs (spin-polarised, cell with vacuum): from 2.6 min (36 atoms, 36 k-points, 5 steps) to 9.0 min (72 atoms, 18 k-points, 6 steps) on 16 vCPUs (AMD EPYC), summing to 19 min.", "r²SCAN single point, 10 runs (spin-polarised): from 3.4 min (36 atoms, 486 k-points) to 10 min (72 atoms, 45 k-points, cell with vacuum) on 16 vCPUs (AMD EPYC), summing to 58 min.", "r²SCAN relaxation in a fixed cell (72 atoms, 18 k-points, spin-polarised, cell with vacuum, 7 steps): 94 min on 16 vCPUs (AMD EPYC).", "Together these used 48 vCPU-hours.", "These runs were for 5 cuts of its faces together."]}}